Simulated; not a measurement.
{"formula": "ZnSnP14", "space_group": "Pnma", "property": "elastic stiffness", "method": {"name": "r²SCAN, from the stresses under strains of about 1% with the atoms relaxed, at 0 K", "program": "dft", "known_error": "In our tests of r²SCAN on semiconductors and insulators without moments, the bulk modulus was typically 6% from the measured one (167 crystals), and the shear modulus 4%, mostly too high (57)."}, "notes": ["The constants are the independent ones, in Voigt's notation, with x along a and y in the plane of a and b.", "The first three moduli are a polycrystal's, as Hill's means of Reuss's and Voigt's bounds, and they give the sound speeds and the Debye temperature. The hydrostatic bulk modulus is a single crystal's, in the limit of zero pressure. The minimum conductivity is Cahill's estimate of what vibrations alone would carry in the same solid fully disordered, at high temperature, and isn't the crystal's.", "An elastically stable crystal can still have unstable vibrations.", "The values leave out spin–orbit coupling.", "The remaining notes are on the crystal's structure and ground state.", "The gap in r²SCAN is typically 20 to 30% too narrow, by our tests."], "caution": "Some of these results are doubtful; see the notes after them.", "values": {"bulk_modulus_GPa": 29.6, "shear_modulus_GPa": 21.6, "young_modulus_GPa": 52.2, "poisson_ratio": 0.21, "elastically_stable": true, "elastic_constants_GPa": {"C11": 34.9, "C12": 7.7, "C13": 7.4, "C22": 183, "C23": 18.0, "C33": 45.2, "C44": 24.0, "C55": 17.3, "C66": 10.4}, "density_g_per_cm3": 3.02, "hydrostatic_bulk_modulus_GPa": 22.6, "bulk_modulus_bounds_GPa": [22.6, 36.6], "shear_modulus_bounds_GPa": [17.6, 25.7], "universal_anisotropy_index": 2.9, "bulk_over_shear_modulus": 1.37, "young_moduli_along_x_y_z_GPa": [33.6, 176, 42.2], "linear_compressibilities_along_x_y_z_per_TPa": [24.4, 2.75, 17.0], "longitudinal_sound_speed_km_per_s": 4.4, "transverse_sound_speed_km_per_s": 2.68, "mean_sound_speed_km_per_s": 2.96, "debye_temperature_K": 318, "minimum_lattice_thermal_conductivity_W_per_m_K": 0.71}, "structure": {"cell": {"a": 12.928, "b": 9.809, "c": 10.717}, "sites": [["Zn", "4c", 0.1728, 0.25, -0.0061], ["Sn", "4c", 0.3252, 0.25, 0.5936], ["P", "4c", 0.0262, 0.25, 0.8453], ["P", "4c", 0.0951, 0.25, 0.3946], ["P", "4c", 0.3168, 0.25, 0.8468], ["P", "4c", 0.4516, 0.25, 0.2228], ["P", "8d", 0.0239, 0.5776, 0.8521], ["P", "8d", 0.0573, 0.0825, 0.7135], ["P", "8d", 0.0874, 0.5773, 0.4101], ["P", "8d", 0.1434, 0.0523, 0.1242], ["P", "8d", 0.1869, 0.0785, 0.3204]], "relaxed_in": "r²SCAN", "starting_structure": "a calculated one from the Materials Project"}, "ground_state": {"method": "r²SCAN", "program": "dft", "energy_above_hull_meV_per_atom": 0, "magnetic_order": "none"}, "notes_on_the_results": {"notes": ["The crystal is so anisotropic that its polycrystal's moduli are only a rough guide."]}, "run_times": {"this_property": ["r²SCAN relaxation in a fixed cell for the elastic constants, 7 runs (64 atoms, 3×3×3 k-mesh): from 21 s (3 steps) to 95 s (7 steps) on 16 vCPUs (AMD EPYC), summing to 7.6 min."]}}